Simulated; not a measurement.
{"formula": "In2Ta3S6", "space_group": "R32", "property": "relaxed structure and formation energy", "method": {"name": "r²SCAN", "program": "dft", "known_error": "On layered and molecular crystals in our tests, it missed measured formation enthalpies by 0.09 eV per atom on average, and without dispersion forces made volumes 4% too large. Its competing phases and elements may have used one too. Put on one zero, their energies agreed within 0.13 meV per atom in nine of ten, but about one magnetic run in fifty ended in another state."}, "notes": ["A learned potential took the relaxation's first steps, and DFT finished it. No distortion of lower symmetry was looked for, except any that an order of spins or orbitals brings, so the crystal may be unstable against one.", "The values with spin–orbit coupling rest on a further run, with no atom moved. All the others leave it out.", "The hull is built from a list of measured and predicted phases of these elements, in the same method. Most of those were relaxed by a learned potential and then loosely by DFT, which in a few left the potential's cell as it was.", "In our tests the cohesive energies of 22 transition metals missed by 0.4 eV per atom on average, and a compound carries its elements' errors in proportion.", "The states at the Fermi level are averaged over about 0.1 eV.", "A label such as Ta1 counts that element's sites, in the structure's order.", "The formation energy is relative to tetragonal In, bcc Ta and orthorhombic S₈."], "caution": "Some of these results are doubtful; see the notes after them.", "values": {"formation_energy_eV_per_atom": -1.072, "energy_above_hull_meV_per_atom": 0, "cohesive_energy_eV_per_atom": 5.29, "band_gap_eV": 0.0, "states_at_fermi_level_per_eV_per_atom": 0.24, "unenhanced_sommerfeld_coefficient_mJ_per_K2_per_mol_of_atoms": 0.57, "density_g_per_cm3": 6.49, "volume_Å3_per_atom": 22.45, "magnetic_order": "none", "formation_energy_with_spin_orbit_eV_per_atom": -1.065, "band_gap_with_spin_orbit_eV": 0.0, "states_at_fermi_level_with_spin_orbit_per_eV_per_atom": 0.24, "dimensions_of_bonding": 2, "is_polar": false, "nearest_neighbours_Å": {"Ta–S": 2.47, "In–S": 2.84}, "neighbours": {"In": "3 S at 2.84 Å and 3 In at 3.57 Å", "Ta1": "6 S at 2.49 Å and 6 Ta at 3.34 Å [TaS₆ trigonal prism]", "Ta2": "6 S at 2.47 Å and 6 Ta at 3.34 Å [TaS₆ trigonal prism]", "S": "3 Ta (2 at 2.47 and 1 at 2.49 Å) and 1 In at 2.84 Å"}, "shortest_distances_of_other_pairs_Å": {"In–Ta": 3.62}, "lowest_mixture_of_other_formulas": [{"formula": "InTaS2", "space_group": "P-6m2", "share_of_atoms": 0.545, "formation_energy_eV_per_atom": -1.008, "structure_is_from": "the Materials Project"}, {"formula": "InTa3S6", "space_group": "P6_3/mcm", "share_of_atoms": 0.455, "formation_energy_eV_per_atom": -1.148, "structure_is_by_analogy": true}], "energy_above_that_mixture_meV_per_atom": 0}, "structure": {"cell": {"a": 5.793, "c": 25.495}, "sites": [["In", "6c", 0, 0, 0.1419], ["Ta", "3a", 0, 0, 0], ["Ta", "6c", 0, 0, 0.3332], ["S", "18f", -0.0017, 0.331, 0.6058]], "relaxed_in": "r²SCAN", "before_relaxation": {"source": "a calculated one from the Materials Project", "space_group": "R32", "cell": {"a": 5.807, "c": 24.074}, "sites": [["In", "6c", 0, 0, 0.1665], ["Ta", "3a", 0, 0, 0], ["Ta", "6c", 0, 0, 0.3332], ["S", "18f", 0.0001, 0.3321, 0.6024]]}}, "notes_on_the_results": {"notes": ["The crystal's relaxation moved far from the starting structure.", "Through its 3 S, In shares a face with 1 Ta, and corners with 6 Ta. Through its 6 S, Ta1 shares faces with 2 In, and edges with 6 Ta. Through its 6 S, Ta2 shares edges with 6 Ta, and corners with 6 In.", "The strongest bonds, judged by their lengths, form layers, and the shortest contact between those is In–In at 3.57 Å.", "Another structure of this formula, one from the Materials Project in space group R32 too but with its atoms arranged differently, lies 10 meV per atom above the crystal.", "No lower state came from starting with parallel spins."]}, "run_times": {"relaxation_and_ground_state": ["The learned potential PET-MAD, first guess at the structure, which DFT may not use (11 atoms): 11 s on 4 vCPUs (AMD EPYC).", "r²SCAN single point, 4 runs (11 atoms): from 7 s (49 k-points, spin-polarised) to 22 s (196 k-points, spin-polarised, light settings) on 4 vCPUs, summing to 64 s.", "r²SCAN relaxation, 2 runs (11 atoms): 21 s (392 k-points, 3 steps) and 42 s (196 k-points, 11 steps) on 4 vCPUs (Intel Xeon 6975P-C).", "r²SCAN single point with band energies (11 atoms, 196 k-points, bands at 98 k-points): 46 s on 4 vCPUs (Intel Xeon Platinum 8375C).", "r²SCAN single point with density of states (11 atoms, 108 k-points, 864-point k-mesh for the density of states): 15 s on 4 vCPUs (AMD EPYC 9R45).", "r²SCAN+SOC single point with density of states (11 atoms, 108 k-points, 864-point k-mesh for the density of states): 33 s on 16 vCPUs (AMD EPYC).", "Together these used 22 vCPU-minutes."]}}